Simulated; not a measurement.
{"formula": "Ba3Sr4O7", "space_group": "Immm", "property": "point defect", "of": {"defect": "interstitial H"}, "method": {"name": "DD-RSH-CAM supercell at one k-point, with the atoms held where r²SCAN left them after a search in PBEsol, and corrected for its size", "program": "VASP 6.6.1, with our DFT code for the band gap and the permittivities, and pydefect 0.10.1 for the correction", "known_error": "Hydrogen's levels were 0.13 eV from measured ones on average in eight semiconductors, though in wide gaps it came out deep where a shallow state is also seen."}, "notes": ["Charges from +1 to −1 were calculated, in a supercell of 84 atoms whose images lie 11.3 Å apart. There, at one mean-value k-point, away from Γ, VASP relaxed eleven defect structures with PBEsol, and then, with r²SCAN, the best at each charge that the defect held. A relaxation stops, often at its first step in the second functional, once it is predicted to gain under 4 meV more in the first or 8 meV in the second, and that gain is counted. One that runs out of steps may have up to 50 meV left. The size correction (after Kumagai and Oba) uses a static permittivity of 28 to 43 by axis.", "Only its likeliest places were calculated, so a lower one may have been missed. Only the nearest neighbours are listed, so longer bonds may be left out.", "In our tests on nine oxides of Zn, Cd or main-group metals, DD-RSH-CAM's gap was always wider than the measured one, by 0.7 eV on average. So this gap may be too wide, and levels may lie nearer one edge or both than is given.", "The remaining notes are on the crystal's structure and ground state.", "The gap in r²SCAN is typically 20 to 30% too narrow, by our tests."], "caution": "Some of these results are doubtful; see the notes after them.", "structure": {"cell": {"a": 3.763, "b": 5.336, "c": 26.466}, "sites": [["Ba", "2a", 0, 0, 0], ["Ba", "4i", 0, 0, 0.1451], ["Sr", "4i", 0, 0, 0.2852], ["Sr", "4i", 0, 0, 0.4282], ["O", "2d", 0.5, 0, 0.5], ["O", "4j", 0.5, 0, 0.0735], ["O", "4j", 0.5, 0, 0.2221], ["O", "4j", 0.5, 0, 0.3597]], "relaxed_in": "r²SCAN", "starting_structure": "a calculated one from the Materials Project"}, "values": {"host_band_gap_eV": 5.32, "stable_charges": null, "transition_levels": [{"charges": "+1/-1", "above_valence_band_eV": null, "below_conduction_band_eV": null}]}, "ground_state": {"method": "r²SCAN", "program": "our DFT code", "energy_above_hull_meV_per_atom": 36, "magnetic_order": "none"}, "notes_on_the_results": {"notes": ["VASP then ran DD-RSH-CAM on two of the defect's structures and on the perfect cell, with the atoms held. Those are the states that were stable in r²SCAN or might become so, and the hybrid hasn't tested any other charge. The valence-band top is the perfect cell's highest level, moved by r²SCAN's step from its k-point to the true top, and the gap of 5.3 eV is DD-RSH-CAM's by our DFT code. DD-RSH-CAM's share of exact exchange falls from 100% at short range to 27% at long range, which is the inverse of the crystal's electronic permittivity, and is half way between at 0.4 Å.", "As the Fermi level rises through the gap, the defect's charge seems to go from +1 to −1. (+1/−1) isn't settled: at a charge of 0, the search for a trapped electron found only one that has at most a quarter of its orbital on any one atom, and whose depth this method can't give. Whatever that state's energy, the charges +1 and −1 cross 4.00 eV above the valence-band top and 1.31 eV below the conduction-band bottom, so the donor level is at least that deep. The charge of −1 may not be stable at all, since the state at a charge of 0 may lie lower.", "Counting from the valence-band top, the study from r²SCAN's energies, in HSE06's gap of 3.9 eV, has (+1/−1) unsettled at 2.81 eV.", "At a charge of +1, it has 1 O at 0.97 Å. At a charge of −1, it has 2 Sr at 2.23 Å, 2 Ba at 2.35 Å and 3 O at 2.55 to 2.62 Å."]}, "run_times": {"this_property": ["Our DFT code, r²SCAN DFPT permittivity and Born charges with their ground state (14 atoms, 49 k-points, further k-points of its own for the field's response): 28 s on 4 vCPUs (AMD EPYC 9R45).", "Our DFT code, RPA@r²SCAN dielectric matrix at one q-point with its ground state (14 atoms, 9 k-points, 1,109 empty bands, 150 eV screening cutoff): 22 s on 16 vCPUs (AMD EPYC).", "Our DFT code, DD-RSH-CAM single point (14 atoms, 49 k-points): 76 s on 16 vCPUs (AMD EPYC).", "Our DFT code, DD-RSH-CAM's screened stand-in single point with band energies (14 atoms, 49 k-points, bands at 3 k-points): 3.2 min on 16 vCPUs (Intel Xeon).", "Our DFT code, r²SCAN single point (14 atoms, 48 k-points): 7 s on 4 vCPUs (Intel Xeon 6975P-C).", "Our DFT code, HSE06 single point with band energies (14 atoms, 49 k-points, bands at 3 k-points): 86 s on 16 vCPUs (AMD EPYC).", "Our DFT code, r²SCAN single point with band energies (14 atoms, 120 k-points, bands at 4 k-points): 12 s on 4 vCPUs (Intel Xeon 6975P-C).", "Our DFT code, r²SCAN DFPT Γ-point phonons, permittivity and Born charges with their ground state (14 atoms, 49 k-points, further k-points of its own for the field's response): 91 s on 4 vCPUs (Intel Xeon 6975P-C).", "pydefect, finite-size charge corrections, 22 runs: 2 to 6 s each on 4 vCPUs, summing to 71 s.", "Its runs, timed or not, include those on the perfect crystal, and the semilocal search for the defect's structures."]}}